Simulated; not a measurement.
{"formula": "CdZnSe2", "space_group": "R3m", "property": "barrier to an ion's migration", "of": {"ion": "Se", "charge": -2, "mechanism": "vacancy", "path": "the easiest"}, "method": {"name": "r²SCAN+rVV10 in a supercell, on paths from nudged elastic bands in the learned potential PET-OMat", "program": "The DFT code, with UPET 0.3.1 and ASE 3.30 for the paths", "known_error": "For doubly charged ions in crystals without moments we have compared only four barriers with measurements, which plain r²SCAN missed by 0.1 to 0.3 eV, three of them too low."}, "notes": ["Within one search, any second potential only recalculates the energies, with no atom moved, and its figures aren't given here.", "The remaining notes are on the crystal's structure and ground state.", "The gap in r²SCAN+rVV10 is typically 20 to 30% too narrow, by our tests."], "structure": {"cell": {"a": 4.135, "c": 20.51}, "sites": [["Cd", "3a", 0, 0, 0], ["Zn", "3a", 0, 0, 0.4974], ["Se", "3a", 0, 0, 0.1282], ["Se", "3a", 0, 0, 0.6161]], "relaxed_in": "r²SCAN+rVV10", "starting_structure": "a calculated one from the Materials Project"}, "values": {"barrier_eV": null}, "ground_state": {"method": "r²SCAN+rVV10", "program": "dft", "energy_above_hull_meV_per_atom": 27, "magnetic_order": "none"}, "notes_on_the_results": {"notes": ["No barrier is given, since with the charge of Se as a simple ion, the vacancy's supercell has no gap left, so either that isn't its charge or the supercell is too small.", "The search ran in the learned potential PET-OMat, in a supercell of 64 atoms that repeats every 11.7 Å, with the crystal's lattice held. The vacancy is made by removing Se²⁻, against a uniform background charge.", "As the potential relaxes it in this supercell, without DFT, the vacancy is lowest at Se2. It is 1.27 eV higher at Se1 (1 atom of Cd has moved 1.2 Å).", "Energies are counted from the vacancy's lowest form, and the potential's values, in the same supercell, are in brackets. Those values and all of the potential's other figures below come from structures that the potential relaxed and DFT didn't. The vacancy's hop calculated in r²SCAN+rVV10 is one from Se2 to Se2, of 4.14 Å along a, with its saddle at −0.16 eV (2.43).", "DFT's steps broke off before they had settled the saddle at −0.16 eV, so that energy is only the last step's, and is no result. The potential's own energies, on structures that it relaxed and DFT didn't, give 2.43 eV in this supercell. Taken as they stand, DFT's give a path in the ab plane at 0.16 eV above the saddle that has sunk lowest. That figure comes from a run that broke down, so it is no result.", "The remaining notes are on the crystal's structure and ground state.", "Another structure of this formula, one built by analogy in space group I-42d, lies 23 meV per atom below the crystal."]}, "run_times": {"this_property": ["The learned potential PET-MAD, relaxations and nudged elastic bands for a vacancy's hops, then single points of the smaller cell in PET-OMat (63 atoms, at least 5 paths, minima and saddles relaxed again with 255 atoms): 16 min on 16 vCPUs (AMD EPYC).", "The learned potential PET-OMat, relaxations and nudged elastic bands for a vacancy's hops, then single points of the smaller cell in PET-MAD (63 atoms, at least 5 paths, minima and saddles relaxed again with 255 atoms): 14 min on 16 vCPUs (AMD EPYC).", "The learned potential PET-OMat, finite-difference Hessian to precondition DFT's steps, 2 runs (63 atoms): 37 to 42 s each on 4 vCPUs (AMD EPYC).", "r²SCAN+rVV10 single point, 13 runs (63 atoms, 1 k-point, charged cell): 37 to 51 s each on 4 vCPUs (AMD EPYC), summing to 9.2 min.", "Together these used 8.9 vCPU-hours."]}}